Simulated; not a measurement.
{"formula": "Rb2Eu2SbAs", "space_group": "P4mm", "property": "effective masses", "method": {"name": "r²SCAN+rVV10 without spin–orbit coupling or phonons, as the bare bands' conductivity masses, averaged over each edge's carriers at 300 K", "program": "The DFT code and BoltzTraP2 26.3.1", "known_error": "We have no test on magnets or on bands as narrow as its holes', whose masses depend strongly on the functional, and whose real carriers often hop as small polarons."}, "notes": ["A carrier's mass is the harmonic mean over directions.", "The distance to the next band is the least at one k-point, among the states within 0.1 eV of the edge.", "A density-of-states mass is that of one band with both spins which would hold as many carriers.", "The moments are held in their order, which a real crystal may have lost at 300 K. Another order, even of nearly the same energy, can halve or double a heavy mass.", "Values are capped at 50 mₑ. A heavier mass is only rough, and the interpolation's noise can make it far too light.", "r²SCAN+rVV10 puts europium's filled 4f states too high, so the holes here may be theirs where a real crystal's aren't.", "The remaining notes are on the crystal's structure and ground state.", "r²SCAN can make the volume of a compound of divalent Eu 5% too small.", "r²SCAN puts europium's filled 4f states too high, so the real gap may be much wider than r²SCAN's.", "The ground state's two gaps alone don't show whether spin–orbit coupling has inverted the bands.", "With spin–orbit coupling a gap in r²SCAN+rVV10 is usually too narrow, unless the bands are inverted, so it needn't be nearer the real one than the gap without.", "r²SCAN+rVV10 can choose the wrong magnetic order, or give one to a crystal that really has none."], "caution": "Some of these results are doubtful; see the notes after them.", "structure": {"cell": {"a": 5.35, "c": 8.335}, "sites": [["Rb", "1a", 0, 0, 0], ["Rb", "1b", 0.5, 0.5, 0.2533], ["Eu", "2c", 0.5, 0, 0.6445], ["Sb", "1a", 0, 0, 0.4259], ["As", "1b", 0.5, 0.5, 0.8231]], "relaxed_in": "r²SCAN+rVV10", "starting_structure": "a calculated one from the Open Quantum Materials Database"}, "values": {"electron_mass_mₑ": 1.2, "electron_masses_by_direction_mₑ": {"in the ab plane": 1.3, "along c": 1.0}, "electron_density_of_states_mass_mₑ": 1.0, "effective_density_of_conduction_states_at_300_K_per_cm3": 2.6e+19, "conduction_bottom_at": "M", "distance_to_the_next_conduction_band_of_its_spin_eV": 0.07, "distance_to_the_conduction_bottom_of_the_other_spin_eV": 0.17, "hole_mass_mₑ": "over 50", "hole_masses_by_direction_mₑ": {"in the ab plane": 41, "along c": "over 50"}, "hole_density_of_states_mass_mₑ": 36, "effective_density_of_valence_states_at_300_K_per_cm3": 5.4e+21, "valence_top_at": "M", "distance_to_the_next_valence_band_of_its_spin_eV": 0.0, "distance_to_the_valence_top_of_the_other_spin_eV": 1.14}, "ground_state": {"method": "r²SCAN+rVV10", "program": "dft", "energy_above_hull_meV_per_atom": 76, "magnetic_order": "ferromagnetic"}, "notes_on_the_results": {"notes": ["Spin–orbit coupling, which is left out, takes much of r²SCAN+rVV10's gap, so the real masses may be far from these, and even several times lighter.", "Holes, whose edge lies at M: 41.0 mₑ in the ab plane and 290 along c, with a harmonic mean of 57. Their density-of-states mass, that of one band with both spins which would hold as many carriers as all their valleys do, is 35.8 mₑ. At the edge's own wavevector, the next band of its spin lies 0.01 eV lower. Among the states within 0.1 eV of the edge, that vertical distance falls to zero. The other spin's edge lies about 1.14 eV lower.", "HSE06 puts the conduction bottom at Γ, so the electrons' masses may differ from these.", "The gap of these bands, 0.28 eV, is well under HSE06's, 1.45, so their edges may be other states than the real ones, or have other shapes."]}, "run_times": {"this_property": ["r²SCAN+rVV10 single point with band energies, 5 runs (6 atoms, 256 k-points, spin-polarised): from 23 s (bands at 32 k-points) to 91 s (bands at 320 k-points) on 16 vCPUs (Intel Xeon), summing to 4.3 min.", "BoltzTraP2, band interpolation and Boltzmann transport (6 atoms, 17 bands, 263 irreducible k-points): 8 s on 4 vCPUs (Intel Xeon).", "Together these used 69 vCPU-minutes."]}}